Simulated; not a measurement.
{"subject": "a clean grain boundary", "material": "Ir (fcc)", "boundary": "Σ3 (55-7)/(-1-13)[1-10] asymmetric tilt boundary", "method": "Plane-wave PAW DFT in our DFT code, at 0 K, without vibrations or spin–orbit coupling. The cell is a periodic bicrystal of 66 atoms, with two equivalent boundaries about 13 Å apart. r²SCAN relaxed its atoms (to 0.01 eV/Å, from a shaken start in place of the program's test for saddles) and its third vector, with the other two held at r²SCAN's bulk lattice. The boundary's energy is the bicrystal's excess over the perfect crystal, on the same k-points in the plane. The work of separation is the energy to part one boundary into two faces in the same repeat, so it has no plastic work and no larger reconstruction. The faces are as the cut leaves them, and may keep part of the boundary. r²SCAN relaxed the faces on a coarser mesh, and their energy is on the bicrystal's. The values in PBEsol and RPBE are single points on r²SCAN's structures, scaled evenly to each method's own bulk volume. The bicrystal's mesh has 96 k-points, a Gaussian smearing of 0.15 eV is extrapolated to none, and the smooth cutoff's middle is 570 eV in r²SCAN, 450 eV in PBEsol and 450 eV in RPBE. The search for lower electronic states was on for these energies.", "search": "Potentials only proposed the structures. 2,041 trials, many with annealing, varied the grains' slide and the boundary's number of atoms, in repeats of up to 2 coincidence cells. Most ran on the learned potential NEP89, and the learned potential PET-MAD ranked the best. The first two searches, which were independent, ended on the same energy. r²SCAN relaxed 5 candidates, and this is the lowest that ended soundly, or the simplest within 0.003 J/m² plus 0.7% of it. The cut is the weakest that the potential found among 48 flat and wavy ones, with the two weakest compared in r²SCAN.", "lab_check": "This sort missed its lab check, of clean boundaries in metals. The median of three of our higher-energy boundaries stood for a polycrystal. The energies were measured hot, and ours are at 0 K. Works of separation are unchecked.", "our_tests": "These are of samples from all our crystals. Of 62 boundaries searched again, about three times as long and from other seeds, 4 fell by 3 to 5% in energy and no other by over 1%. In 30, grains 1.7 times as thick changed the energy by 1.3% on average (at most 6.5%), and the excess volume by 0.03 Å (10% of its mean). Relaxing 13 again, with no symmetry and the program's own tolerances and test for saddles, left 12 within 0.5%, while one grain of the other transformed. On six, VASP's r²SCAN was within 3% of our DFT code's in the work of separation, and in the energy within 4%, or 0.003 J/m² for a twin of 0.02.", "geometry": {"disorientation_deg": 60.0, "lower_grain's_directions": {"x": "[1-10]", "y": "[-7 -7 -10]"}, "r²SCAN_lattice_constants_A": [3.845, 3.845, 3.845], "in_series": ["the misorientation of the (111) twin, on other planes through [1-10], at 80.0° (the plane's inclination to (111))"]}, "boundary_energy_J_m2": {"r²SCAN": 1.4, "PBEsol": 1.525, "RPBE": 1.286}, "work_of_separation_J_m2": {"r²SCAN": 4.53, "PBEsol": 4.77, "RPBE": 3.65}, "agreement": "The methods agree on the sign of the boundary's energy, and span 17% of r²SCAN's value. The methods agree on the sign of the work of separation, and span 25% of r²SCAN's value.", "r²SCAN_form": {"about": "A bond joins atoms within 3.28 Å. An atom is disturbed if its nearest shells, of twelve or more atoms, lie, as a root mean square, over a tenth of the shortest bond from their places in either grain. A hole's radius is the distance from its middle to the nearest nucleus. Counts are for one boundary.", "excess_volume_A3_per_A2": 0.23, "repeat_in_coincidence_cells": 1, "repeat's_area_A2": 36.8, "the_boundary's_plane_is": "no mirror or glide plane", "disturbed_atoms_per_nm2": 32.6, "net_bonds_missing_per_nm2": 19.0, "bonds_cut_in_separation_per_nm2": 48.9, "shortest_distances_A": {"bicrystal": {"Ir–Ir": 2.43}, "bulk": {"Ir–Ir": 2.72}}, "roomiest_hole's_radius_A": {"bicrystal": 2.13, "bulk": 1.92}}, "r²SCAN_sites": {"about": "The 12 most disturbed of the boundary's unlike sites, and then the bulk's.", "columns": ["element", "height_over_the_boundary_A", "in_each_repeat", "bonds", "shortest_bond_A", "mean_bond_A", "voronoi_volume_A3", "bader_charge_e"], "rows": [["Ir", 0.14, 1, 10, 2.59, 2.71, 15.5, 0.02], ["Ir", 1.3, 1, 11, 2.67, 2.74, 15.5, 0.01], ["Ir", -0.42, 1, 10, 2.59, 2.7, 15.3, 0.01], ["Ir", 0.55, 1, 10, 2.43, 2.62, 13.9, -0.03], ["Ir", -0.81, 1, 11, 2.64, 2.71, 14.8, 0.0], ["Ir", -1.93, 1, 11, 2.7, 2.72, 15.0, -0.02], ["Ir", -1.37, 1, 11, 2.43, 2.69, 14.2, 0.0], ["Ir", -2.28, 1, 11, 2.7, 2.73, 15.2, -0.01], ["Ir", 1.4, 1, 11, 2.59, 2.68, 14.1, -0.02], ["Ir", 2.35, 1, 11, 2.67, 2.74, 15.6, 0.0], ["Ir", 1.3, 1, 11, 2.55, 2.73, 15.1, 0.03], ["Ir", -1.55, 1, 12, 2.68, 2.76, 15.1, -0.03], ["Ir", "bulk", null, 12, 2.72, 2.72, 14.2, 0.0]]}, "r²SCAN_other_forms": [{"repeat_in_coincidence_cells": 1, "boundary_energy_J_m2": 1.438, "excess_volume_A3_per_A2": 0.32}, {"repeat_in_coincidence_cells": 1, "boundary_energy_J_m2": 1.482, "excess_volume_A3_per_A2": 0.23}], "r²SCAN_structure": {"about": "The relaxed bicrystal, in Cartesian Å. One boundary lies at z = 12.98, and the other at about -1.", "cell": [[2.719, 0.0, 0.0], [1.359, 13.526, 0.0], [1.359, 6.155, 25.958]], "atoms": ["Ir 1.36 5.67 0.36", "Ir 2.72 8.11 0.53", "Ir 1.36 10.42 0.92", "Ir 2.72 12.74 1.26", "Ir 2.72 1.50 1.71", "Ir 1.36 3.79 2.18", "Ir 2.72 6.15 2.56", "Ir 1.36 8.50 2.86", "Ir 2.72 10.81 3.25", "Ir 4.08 13.13 3.63", "Ir 1.36 1.89 4.09", "Ir 2.72 4.22 4.46", "Ir 1.36 6.57 4.83", "Ir 2.72 8.88 5.19", "Ir 1.36 11.20 5.56", "Ir 2.72 13.53 5.98", "Ir 2.72 2.32 6.40", "Ir 1.36 4.64 6.77", "Ir 2.72 6.96 7.13", "Ir 1.36 9.30 7.51", "Ir 2.72 11.64 7.87", "Ir 4.08 13.92 8.33", "Ir 1.36 2.71 8.72", "Ir 2.72 5.03 9.10", "Ir 1.36 7.38 9.40", "Ir 2.72 9.73 9.78", "Ir 4.08 12.02 10.25", "Ir 2.72 14.32 10.70", "Ir 2.72 3.10 11.05", "Ir 1.36 5.42 11.43", "Ir 2.72 7.86 11.61", "Ir 1.36 10.05 12.17", "Ir 2.72 12.32 12.56", "Ir 2.72 15.56 13.12", "Ir 2.72 6.37 13.53", "Ir 2.72 9.01 14.28", "Ir 1.36 4.35 14.28", "Ir 4.08 13.56 14.38", "Ir 2.72 11.47 15.33", "Ir 4.08 15.93 15.47", "Ir 1.36 7.02 15.63", "Ir 4.08 9.46 16.60", "Ir 2.72 4.90 16.62", "Ir 2.72 13.92 16.69", "Ir 4.08 11.86 17.72", "Ir 2.72 16.39 17.80", "Ir 2.72 7.41 17.91", "Ir 1.36 5.32 18.92", "Ir 2.72 9.84 18.96", "Ir 4.08 14.36 19.00", "Ir 2.72 12.27 20.01", "Ir 4.08 16.82 20.12", "Ir 4.08 7.82 20.20", "Ir 2.72 5.76 21.23", "Ir 2.72 14.79 21.30", "Ir 4.08 10.22 21.33", "Ir 4.08 12.66 22.29", "Ir 2.72 17.28 22.45", "Ir 2.72 8.22 22.59", "Ir 1.36 6.12 23.54", "Ir 4.08 15.33 23.64", "Ir 2.72 10.67 23.64", "Ir 2.72 13.31 24.39", "Ir 4.08 17.64 24.80", "Ir 2.72 7.36 25.37", "Ir 4.08 9.63 25.76"]}, "run_times": ["search for the boundary's low forms, on the learned potential NEP89 (in LAMMPS) and the learned potential PET-MAD, 2 runs: 829 to 837 s each on 16 vCPUs (AMD EPYC).", "r²SCAN relaxation of the bulk, in our DFT code (1 atoms): 14 s on 16 vCPUs (AMD EPYC).", "r²SCAN relaxation of one form of the boundary, with single points of it and of the perfect crystal, in our DFT code, 5 runs (63 to 69 atoms): 356 to 449 s each on 16 vCPUs (AMD EPYC).", "r²SCAN single points of the bicrystal and the perfect crystal, in our DFT code, 3 runs (63 to 69 atoms): 2,978 to 4,780 s each on 16 vCPUs (AMD EPYC).", "search for the weakest cut, on the learned potential PET-MAD (66 atoms): 91 s on 16 vCPUs (AMD EPYC).", "r²SCAN relaxation and single point of the cleaved cell, in our DFT code, 2 runs (66 atoms): 2,757 to 2,770 s each on 16 vCPUs (AMD EPYC).", "PBEsol relaxation of the bulk, in our DFT code (1 atoms): 16 s on 16 vCPUs (AMD EPYC).", "PBEsol single points of the bicrystal and the perfect crystal, in our DFT code (66 atoms): 1,560 s on 16 vCPUs (AMD EPYC).", "PBEsol single point of the cleaved cell, in our DFT code (66 atoms): 960 s on 16 vCPUs (AMD EPYC).", "RPBE relaxation of the bulk, in our DFT code (1 atoms): 12 s on 16 vCPUs (AMD EPYC).", "RPBE single points of the bicrystal and the perfect crystal, in our DFT code (66 atoms): 1,559 s on 16 vCPUs (AMD EPYC).", "RPBE single point of the cleaved cell, in our DFT code (66 atoms): 1,004 s on 16 vCPUs (AMD EPYC)."]}